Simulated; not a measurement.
{"series": "Ions by the loss of X from PHX2, in the gas", "what_changes": "the ligand X", "about": "These values are gathered from the members' own records, and the series may have further members that aren't given here. A pair of members is compared in the methods that have both. The methods disagree on it if two put it in opposite orders, each by more than any stated margin, and it's otherwise too close to tell if one is within that margin. Signs are counted likewise. A percentage is null where the mean size is within the margin. Agreement between methods doesn't show that they're right.", "quantities": [{"quantity": "the threshold at 0 K of dissociative attachment, with the electron on what is lost, in eV", "methods_and_checks": ["A threshold is the least energy that an electron has to bring for the parts at rest, with no barrier or resonance calculated, and a negative one means that the step gives out energy. Single points in PySCF, in a triple-zeta basis with diffuse functions (quadruple zeta for CCSD(T)), on ωB97X-D3(BJ) structures, with a shared spin–orbit shift and, unless the value is vertical, zero-point energy. A member may never have been made. Each ion has the lowest form that any start reached. Other isomers weren't searched for, and may lie lower. Thresholds of attachment aren't checked against measurements."], "members": [{"member": "e⁻ + PHMe2 → PHMe + CH3⁻ (X = Me)", "ωB97M-V": 3.06, "PBE0-D3(BJ)": 3.07, "r²SCAN-D4": 2.92, "B2GP-PLYP-D3(BJ)": 3.02, "CCSD(T)": 2.99}, {"member": "e⁻ + PHF2 → PHF + F⁻ (X = F)", "ωB97M-V": 1.91, "PBE0-D3(BJ)": 1.8, "r²SCAN-D4": 1.8, "B2GP-PLYP-D3(BJ)": 1.76, "CCSD(T)": 1.85}, {"member": "e⁻ + PHCl2 → PHCl + Cl⁻ (X = Cl)", "ωB97M-V": -0.2, "PBE0-D3(BJ)": -0.21, "r²SCAN-D4": -0.29, "B2GP-PLYP-D3(BJ)": -0.28, "CCSD(T)": -0.25}, {"member": "e⁻ + PHBr2 → PHBr + Br⁻ (X = Br)", "ωB97M-V": -0.59, "PBE0-D3(BJ)": -0.58, "r²SCAN-D4": -0.66, "B2GP-PLYP-D3(BJ)": -0.62, "CCSD(T)": -0.65}, {"member": "e⁻ + PH(NHMe)2 → PH(NHMe) + NHMe⁻ (X = NHMe, methylamido)", "ωB97M-V": 2.77, "PBE0-D3(BJ)": 2.73, "r²SCAN-D4": 2.58, "B2GP-PLYP-D3(BJ)": 2.71, "CCSD(T)": 2.71}, {"member": "e⁻ + PH(NEtMe)2 → PH(NEtMe) + NEtMe⁻ (X = NEtMe, ethylmethylamido)", "ωB97M-V": 2.29, "PBE0-D3(BJ)": 2.2, "r²SCAN-D4": 1.99, "B2GP-PLYP-D3(BJ)": 2.23, "CCSD(T)": 2.26}, {"member": "e⁻ + PH(NEt2)2 → PH(NEt2) + NEt2⁻ (X = NEt2, diethylamido)", "ωB97M-V": 2.16, "PBE0-D3(BJ)": 2.07, "r²SCAN-D4": 1.84, "B2GP-PLYP-D3(BJ)": 2.09}], "agreement": {"margin": 0.05, "all methods": {"on_each_member's_sign": {"agree": 7, "disagree": 0}, "on_each_pair's_order": {"agree": 20, "disagree": 0, "too_close_to_tell": 1}}, "PBE0-D3(BJ) against ωB97M-V": {"on_each_member's_sign": {"agree": 7, "disagree": 0}, "on_each_pair's_order": {"agree": 21, "disagree": 0}, "mean_difference": -0.0457, "mean_absolute_difference_as_percent_of_the_mean_size": 2.8, "mean_absolute_difference_in_changes_between_members_as_percent_of_their_mean_size": 3.7}, "r²SCAN-D4 against ωB97M-V": {"on_each_member's_sign": {"agree": 7, "disagree": 0}, "on_each_pair's_order": {"agree": 20, "disagree": 0, "too_close_to_tell": 1}, "mean_difference": -0.174, "mean_absolute_difference_as_percent_of_the_mean_size": 9.4, "mean_absolute_difference_in_changes_between_members_as_percent_of_their_mean_size": 7.2}, "B2GP-PLYP-D3(BJ) against ωB97M-V": {"on_each_member's_sign": {"agree": 7, "disagree": 0}, "on_each_pair's_order": {"agree": 21, "disagree": 0}, "mean_difference": -0.07, "mean_absolute_difference_as_percent_of_the_mean_size": 3.8, "mean_absolute_difference_in_changes_between_members_as_percent_of_their_mean_size": 2.6}, "CCSD(T) against ωB97M-V": {"on_each_member's_sign": {"agree": 6, "disagree": 0}, "on_each_pair's_order": {"agree": 15, "disagree": 0}, "mean_difference": -0.055, "mean_absolute_difference_as_percent_of_the_mean_size": 3.0, "mean_absolute_difference_in_changes_between_members_as_percent_of_their_mean_size": 0.8}}}, {"quantity": "the threshold at 0 K of dissociative ionisation, in eV", "methods_and_checks": ["A threshold is the least energy that an electron has to bring for the parts at rest, with no barrier or resonance calculated, and a negative one means that the step gives out energy. Single points in PySCF, in a triple-zeta basis with diffuse functions (quadruple zeta for CCSD(T)), on ωB97X-D3(BJ) structures, with a shared spin–orbit shift and, unless the value is vertical, zero-point energy. A member may never have been made. Each ion has the lowest form that any start reached. Other isomers weren't searched for, and may lie lower. The check that follows covers only the members that are marked as within it. On 16 measured thresholds of dissociative ionisation (of halomethanes, three hydrides and three carbonyls), ωB97M-V is off by a mean of 0.25 eV (2.1%), which passes the limit of 3% that was set beforehand, as do its trends."], "members": [{"member": "e⁻ + PHMe2 → PHMe⁺ + CH3 + 2 e⁻ (X = Me)", "ωB97M-V": 11.66, "PBE0-D3(BJ)": 11.79, "r²SCAN-D4": 11.68, "B2GP-PLYP-D3(BJ)": 11.67, "CCSD(T)": 11.75}, {"member": "e⁻ + PHF2 → PHF⁺ + F + 2 e⁻ (X = F)", "ωB97M-V": 14.47, "PBE0-D3(BJ)": 14.55, "r²SCAN-D4": 14.7, "B2GP-PLYP-D3(BJ)": 14.48, "CCSD(T)": 14.52}, {"member": "e⁻ + PHCl2 → PHCl⁺ + Cl + 2 e⁻ (X = Cl)", "ωB97M-V": 12.34, "PBE0-D3(BJ)": 12.51, "r²SCAN-D4": 12.55, "B2GP-PLYP-D3(BJ)": 12.3, "CCSD(T)": 12.32}, {"member": "e⁻ + PHBr2 → PHBr⁺ + Br + 2 e⁻ (X = Br)", "ωB97M-V": 11.48, "PBE0-D3(BJ)": 11.72, "r²SCAN-D4": 11.76, "B2GP-PLYP-D3(BJ)": 11.52, "CCSD(T)": 11.5}, {"member": "e⁻ + PH(NHMe)2 → PH(NHMe)⁺ + NHMe + 2 e⁻ (X = NHMe, methylamido)", "ωB97M-V": 10.06, "PBE0-D3(BJ)": 10.09, "r²SCAN-D4": 9.94, "B2GP-PLYP-D3(BJ)": 10.01, "CCSD(T)": 10.07}, {"member": "e⁻ + PH(NEtMe)2 → PH(NEtMe)⁺ + NEtMe + 2 e⁻ (X = NEtMe, ethylmethylamido)", "ωB97M-V": 9.38, "PBE0-D3(BJ)": 9.36, "r²SCAN-D4": 9.17, "B2GP-PLYP-D3(BJ)": 9.33, "CCSD(T)": 9.41}, {"member": "e⁻ + PH(NEt2)2 → PH(NEt2)⁺ + NEt2 + 2 e⁻ (X = NEt2, diethylamido)", "ωB97M-V": 9.26, "PBE0-D3(BJ)": 9.23, "r²SCAN-D4": 9.02, "B2GP-PLYP-D3(BJ)": 9.2}], "agreement": {"margin": 0.05, "all methods": {"on_each_member's_sign": {"agree": 7, "disagree": 0}, "on_each_pair's_order": {"agree": 20, "disagree": 1}}, "PBE0-D3(BJ) against ωB97M-V": {"on_each_member's_sign": {"agree": 7, "disagree": 0}, "on_each_pair's_order": {"agree": 21, "disagree": 0}, "mean_difference": 0.0857, "mean_absolute_difference_as_percent_of_the_mean_size": 0.9, "mean_absolute_difference_in_changes_between_members_as_percent_of_their_mean_size": 5.6}, "r²SCAN-D4 against ωB97M-V": {"on_each_member's_sign": {"agree": 7, "disagree": 0}, "on_each_pair's_order": {"agree": 20, "disagree": 1}, "mean_difference": 0.0243, "mean_absolute_difference_as_percent_of_the_mean_size": 1.7, "mean_absolute_difference_in_changes_between_members_as_percent_of_their_mean_size": 12.0}, "B2GP-PLYP-D3(BJ) against ωB97M-V": {"on_each_member's_sign": {"agree": 7, "disagree": 0}, "on_each_pair's_order": {"agree": 21, "disagree": 0}, "mean_difference": -0.02, "mean_absolute_difference_as_percent_of_the_mean_size": 0.3, "mean_absolute_difference_in_changes_between_members_as_percent_of_their_mean_size": 2.1}, "CCSD(T) against ωB97M-V": {"on_each_member's_sign": {"agree": 6, "disagree": 0}, "on_each_pair's_order": {"agree": 15, "disagree": 0}, "mean_difference": 0.03, "mean_absolute_difference_as_percent_of_the_mean_size": 0.3, "mean_absolute_difference_in_changes_between_members_as_percent_of_their_mean_size": 2.1}}}, {"quantity": "the threshold at 0 K of dissociative attachment, with the electron on what remains, in eV", "methods_and_checks": ["A threshold is the least energy that an electron has to bring for the parts at rest, with no barrier or resonance calculated, and a negative one means that the step gives out energy. Single points in PySCF, in a triple-zeta basis with diffuse functions (quadruple zeta for CCSD(T)), on ωB97X-D3(BJ) structures, with a shared spin–orbit shift and, unless the value is vertical, zero-point energy. A member may never have been made. Each ion has the lowest form that any start reached. Other isomers weren't searched for, and may lie lower. Thresholds of attachment aren't checked against measurements."], "members": [{"member": "e⁻ + PHMe2 → PHMe⁻ + CH3 (X = Me)", "ωB97M-V": 2.25, "PBE0-D3(BJ)": 2.24, "r²SCAN-D4": 2.05, "B2GP-PLYP-D3(BJ)": 2.21, "CCSD(T)": 2.17}, {"member": "e⁻ + PHF2 → PHF⁻ + F (X = F)", "ωB97M-V": 4.2, "PBE0-D3(BJ)": 4.09, "r²SCAN-D4": 4.18, "B2GP-PLYP-D3(BJ)": 4.2, "CCSD(T)": 4.17}, {"member": "e⁻ + PHCl2 → PHCl⁻ + Cl (X = Cl)", "ωB97M-V": 1.92, "PBE0-D3(BJ)": 1.97, "r²SCAN-D4": 1.98, "B2GP-PLYP-D3(BJ)": 1.88, "CCSD(T)": 1.81}, {"member": "e⁻ + PHBr2 → PHBr⁻ + Br (X = Br)", "ωB97M-V": 1.06, "PBE0-D3(BJ)": 1.23, "r²SCAN-D4": 1.25, "B2GP-PLYP-D3(BJ)": 1.13, "CCSD(T)": 1.02}, {"member": "e⁻ + PH(NHMe)2 → PH(NHMe)⁻ + NHMe (X = NHMe, methylamido)", "ωB97M-V": 2.51, "PBE0-D3(BJ)": 2.45, "r²SCAN-D4": 2.29, "B2GP-PLYP-D3(BJ)": 2.52, "CCSD(T)": 2.46}, {"member": "e⁻ + PH(NEtMe)2 → PH(NEtMe)⁻ + NEtMe (X = NEtMe, ethylmethylamido)", "ωB97M-V": 2.11, "PBE0-D3(BJ)": 2.05, "r²SCAN-D4": 1.85, "B2GP-PLYP-D3(BJ)": 2.15, "CCSD(T)": 2.1}, {"member": "e⁻ + PH(NEt2)2 → PH(NEt2)⁻ + NEt2 (X = NEt2, diethylamido)", "ωB97M-V": 2.07, "PBE0-D3(BJ)": 2.0, "r²SCAN-D4": 1.8, "B2GP-PLYP-D3(BJ)": 2.12}], "agreement": {"margin": 0.05, "all methods": {"on_each_member's_sign": {"agree": 7, "disagree": 0}, "on_each_pair's_order": {"agree": 18, "disagree": 2, "too_close_to_tell": 1}}, "PBE0-D3(BJ) against ωB97M-V": {"on_each_member's_sign": {"agree": 7, "disagree": 0}, "on_each_pair's_order": {"agree": 19, "disagree": 0, "too_close_to_tell": 2}, "mean_difference": -0.0129, "mean_absolute_difference_as_percent_of_the_mean_size": 3.3, "mean_absolute_difference_in_changes_between_members_as_percent_of_their_mean_size": 10.5}, "r²SCAN-D4 against ωB97M-V": {"on_each_member's_sign": {"agree": 7, "disagree": 0}, "on_each_pair's_order": {"agree": 18, "disagree": 2, "too_close_to_tell": 1}, "mean_difference": -0.103, "mean_absolute_difference_as_percent_of_the_mean_size": 7.6, "mean_absolute_difference_in_changes_between_members_as_percent_of_their_mean_size": 20.6}, "B2GP-PLYP-D3(BJ) against ωB97M-V": {"on_each_member's_sign": {"agree": 7, "disagree": 0}, "on_each_pair's_order": {"agree": 20, "disagree": 0, "too_close_to_tell": 1}, "mean_difference": 0.0129, "mean_absolute_difference_as_percent_of_the_mean_size": 1.6, "mean_absolute_difference_in_changes_between_members_as_percent_of_their_mean_size": 5.1}, "CCSD(T) against ωB97M-V": {"on_each_member's_sign": {"agree": 6, "disagree": 0}, "on_each_pair's_order": {"agree": 15, "disagree": 0}, "mean_difference": -0.0533, "mean_absolute_difference_as_percent_of_the_mean_size": 2.3, "mean_absolute_difference_in_changes_between_members_as_percent_of_their_mean_size": 3.7}}}]}